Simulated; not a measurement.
{"pair": "O–In", "atomic_numbers": [8, 49], "series": ["Short-range repulsion between O and another atom", "Short-range repulsion between In and another atom"], "about": "The energy of two neutral atoms as they're pushed together, over that of the separate atoms in the same method. It sets how an ion scatters and slows in plasma etching, sputtering and implantation. Each value is that of the lowest electronic state found with the nuclei at rest. A real collision can be too fast to stay in that state, and can eject electrons, and in a solid the neighbours change the last few eV.", "method": "All-electron calculations in PySCF, spin-unrestricted, with scalar relativity (spin-free X2C), Gaussian nuclei, density fitting and no spin–orbit coupling. The basis is Dyall's uncontracted all-electron triple-zeta one, to which we added even-tempered diffuse functions, and d and f functions in its gaps. It has no counterpoise correction. Of the functionals, r²SCAN is the main one, and only ωB97M-V has a term for dispersion.", "search": "At each distance r²SCAN searched the spins and the numbers of filled σ, π, δ and φ orbitals, in the like double-zeta basis, with real orbitals and the symmetry C2v. It moved one electron at a time, tried the neighbouring distances' configurations and orbitals, and tried opposite spins on the two atoms. The other methods ranked up to twelve of its configurations within 2 eV of its lowest, in that basis. Its own lowest few and each of theirs were then run in the triple-zeta basis, where each method gives its lowest. They all start from r²SCAN's orbitals, so they can miss a state that it puts higher or lacks, as where Hartree–Fock would part the two spins further, or slide into another of the same symmetry. No solution's stability was tested, so one may be a saddle point, and too high. For each free atom, up to eight within 2 eV were run in every method. A d-block atom was also run from every high-spin filling of its s and d orbitals, and of their hybrids. Under about 100 eV, Hartree–Fock then made a like search of its own for the pair, and gives the lower of its two results. MP2 and CCSD(T) weren't run on that search's states.", "correlated_methods": "CCSD(T) is unrestricted MP2 in the triple-zeta basis, plus the difference between CCSD(T) and MP2 in the double-zeta one, without its highest empty orbitals. For the pair it's the lowest over the configurations that are lowest in r²SCAN, ωB97M-V or MP2. A run with an amplitude over 0.6 has broken down, and isn't counted, for the pair or for an atom. CCSD(T) also needs the same Hartree–Fock determinant in both bases. So under 100 eV it isn't given where a jump in the difference between their MP2 correlation energies suggests otherwise, as at about 0.2% of points. MP2 and CCSD(T) correlate the outer 27 of the 57 electrons, and are given only at distances where a gap still lies between those and the rest. In MP2 tests of four heavy pairs that freeze shallow shells, that raised the repulsion by up to 4% at 20 to 110 eV, and by up to 16% at a few eV.", "formulas": "ZBL, Kr–C and Molière aren't calculations of this pair. They're the general screened Coulomb formulas that simulators of sputtering and implantation use, with the last two on Firsov's screening length, as in SDTrimSP's manual (Mutzke et al., report IPP 2019-02).", "numerical_checks": "A sample of 89 pairs was searched again, about twice as widely. Atoms with open d shells are the hardest to search, and there is one such atom in 39 of those pairs, and two in 14. Of the sample's 1845 distances, the second search was over 0.05 eV lower at 5 (at worst by 0.08 eV, for Mg–La at 2.2 Å, or 4% of its energy of 2.11 eV), and the first at 4 (at worst by 0.12 eV, for Br–Zr at 2 Å, or 7.1% of its energy of -1.67 eV). At 24 test geometries of 12 pairs, a much finer grid, exact integrals on the same density, and dropping fewer nearly dependent functions each moved r²SCAN's repulsion by at most 0.004 eV, and at most 0.7%.", "lab_check": "This sort of pair hasn't been checked against measurements, which we have only for pairs of noble gases. Pairs of noble gases missed our check against 26 curves of 14 pairs, which were fitted to the scattering of fast beams between 1954 and 1974, and mostly come from one review (Leonas, Sov. Phys. Usp. 15, 266 (1973)). At the middles of those curves, from 0.4 to 78 eV, r²SCAN's closest approach is off by a mean 5.4% (the mark was 5%, the signed mean is +3.7% and the worst 13%), CCSD(T)'s by 5.4% and the ZBL formula's by 9.7%. In its changes between pairs, of a mean 0.61 Å, r²SCAN is off by 21% (the mark was a third), with the right sign in 219 of the 222 over 0.1 Å.", "free_atoms_in_r²SCAN": {"O": {"spin": 2, "highest_filled_level_eV": -7.9}, "In": {"spin": 1, "highest_filled_level_eV": -3.06}}, "energies_eV": [{"distance_Å": 0.2, "r²SCAN": 7380.1, "LDA": 7367.2, "PBE0": 7379.0, "ωB97M-V": 7381.7, "Hartree–Fock": 7392.6, "MP2": 7386.5, "CCSD(T)": 7387.1, "ZBL": 7323.5, "Kr–C": 7189.2, "Molière": 6968.5}, {"distance_Å": 0.25, "r²SCAN": 4562.6, "LDA": 4551.9, "PBE0": 4561.7, "ωB97M-V": 4563.6, "Hartree–Fock": 4571.8, "MP2": 4566.3, "CCSD(T)": 4567.1, "ZBL": 4551.5, "Kr–C": 4502.0, "Molière": 4448.9}, {"distance_Å": 0.3, "r²SCAN": 2983.9, "LDA": 2974.5, "PBE0": 2983.2, "ωB97M-V": 2984.9, "Hartree–Fock": 2991.6, "MP2": 2986.3, "CCSD(T)": 2987.1, "ZBL": 2991.5, "Kr–C": 2982.7, "Molière": 3032.2}, {"distance_Å": 0.35, "r²SCAN": 2058.9, "LDA": 2050.3, "PBE0": 2058.4, "ωB97M-V": 2060.0, "Hartree–Fock": 2066.0, "MP2": 2061.0, "CCSD(T)": 2061.6, "ZBL": 2049.3, "Kr–C": 2056.5, "Molière": 2163.6}, {"distance_Å": 0.4, "r²SCAN": 1481.4, "LDA": 1473.8, "PBE0": 1481.0, "ωB97M-V": 1482.5, "Hartree–Fock": 1487.6, "MP2": 1483.6, "CCSD(T)": 1483.9, "ZBL": 1450.0, "Kr–C": 1461.2, "Molière": 1595.4}, {"distance_Å": 0.45, "r²SCAN": 1086.6, "LDA": 1079.9, "PBE0": 1086.0, "ωB97M-V": 1087.4, "Hartree–Fock": 1090.7, "MP2": 1088.2, "CCSD(T)": 1088.3, "ZBL": 1053.2, "Kr–C": 1063.5, "Molière": 1205.1}, {"distance_Å": 0.5, "r²SCAN": 800.3, "LDA": 794.3, "PBE0": 799.5, "ωB97M-V": 800.7, "Hartree–Fock": 803.0, "MP2": 800.7, "CCSD(T)": 800.8, "ZBL": 781.5, "Kr–C": 789.5, "Molière": 926.8}, {"distance_Å": 0.6, "r²SCAN": 443.6, "LDA": 438.8, "PBE0": 443.1, "ωB97M-V": 443.9, "Hartree–Fock": 446.8, "MP2": 443.6, "CCSD(T)": 444.1, "ZBL": 452.9, "Kr–C": 456.4, "Molière": 569.4}, {"distance_Å": 0.7, "r²SCAN": 257.3, "LDA": 253.3, "PBE0": 257.1, "ωB97M-V": 257.8, "Hartree–Fock": 261.4, "MP2": 257.5, "CCSD(T)": 258.3, "ZBL": 276.4, "Kr–C": 277.5, "Molière": 362.1}, {"distance_Å": 0.8, "r²SCAN": 155.2, "LDA": 151.8, "PBE0": 155.0, "ωB97M-V": 155.6, "Hartree–Fock": 159.1, "MP2": 155.3, "CCSD(T)": 156.0, "ZBL": 175.3, "Kr–C": 175.4, "Molière": 235.7}, {"distance_Å": 0.9, "r²SCAN": 95.96, "LDA": 93.04, "PBE0": 95.87, "ωB97M-V": 96.35, "Hartree–Fock": 99.59, "MP2": 96.06, "CCSD(T)": 96.69, "ZBL": 114.5, "Kr–C": 114.2, "Molière": 156.1}, {"distance_Å": 1.0, "r²SCAN": 59.97, "LDA": 57.19, "PBE0": 59.93, "ωB97M-V": 60.34, "Hartree–Fock": 63.61, "MP2": 59.7, "CCSD(T)": 60.55, "ZBL": 76.65, "Kr–C": 76.06, "Molière": 104.7}, {"distance_Å": 1.1, "r²SCAN": 36.04, "LDA": 33.56, "PBE0": 36.1, "ωB97M-V": 36.41, "Hartree–Fock": 40.05, "MP2": 35.67, "CCSD(T)": 36.54, "ZBL": 52.33, "Kr–C": 51.59, "Molière": 70.92}, {"distance_Å": 1.2, "r²SCAN": 20.39, "LDA": 18.21, "PBE0": 20.55, "ωB97M-V": 20.77, "Hartree–Fock": 24.27, "MP2": 20.04, "CCSD(T)": 20.83, "ZBL": 36.36, "Kr–C": 35.49, "Molière": 48.46}, {"distance_Å": 1.3, "r²SCAN": 10.33, "LDA": 8.42, "PBE0": 10.56, "ωB97M-V": 10.71, "Hartree–Fock": 14.05, "MP2": 10.01, "CCSD(T)": 10.73, "ZBL": 25.65, "Kr–C": 24.69, "Molière": 33.34}, {"distance_Å": 1.4, "r²SCAN": 4.042, "LDA": 2.34, "PBE0": 4.31, "ωB97M-V": 4.408, "Hartree–Fock": 7.595, "MP2": 3.768, "CCSD(T)": 4.411, "ZBL": 18.36, "Kr–C": 17.34, "Molière": 23.08}, {"distance_Å": 1.5, "r²SCAN": 0.237, "LDA": -1.3, "PBE0": 0.538, "ωB97M-V": 0.6, "Hartree–Fock": 3.657, "MP2": 0.109, "CCSD(T)": 0.599, "ZBL": 13.31, "Kr–C": 12.26, "Molière": 16.06}, {"distance_Å": 1.6, "r²SCAN": -1.951, "LDA": -3.363, "PBE0": -1.63, "ωB97M-V": -1.589, "Hartree–Fock": 1.308, "MP2": -1.738, "CCSD(T)": -1.591, "ZBL": 9.771, "Kr–C": 8.72, "Molière": 11.22}, {"distance_Å": 1.8, "r²SCAN": -3.641, "LDA": -4.87, "PBE0": -3.313, "ωB97M-V": -3.303, "Hartree–Fock": -0.918, "MP2": -3.196, "CCSD(T)": -3.329, "ZBL": 5.439, "Kr–C": 4.477, "Molière": 5.542}], "closest_approach": {"about": "The turning point of a head-on collision with that energy in the centre-of-mass frame, by interpolating each method's energies.", "values": [{"energy_eV": 1, "distance_Å": {"r²SCAN": 1.475, "LDA": 1.431, "PBE0": 1.484, "ωB97M-V": 1.486, "Hartree–Fock": 1.618, "MP2": 1.469, "CCSD(T)": 1.486, "ZBL": 2.459, "Kr–C": 2.265, "Molière": 2.299}, "formulas'_errors_in_%_of_r²SCAN's_distance": {"ZBL": 66.7, "Kr–C": 53.5, "Molière": 55.9}, "of_the_methods_but_Hartree–Fock": {"spread_in_%_of_r²SCAN's_distance": 3.8, "against_ZBL": "all stop the atoms closer together"}}, {"energy_eV": 3, "distance_Å": {"r²SCAN": 1.423, "LDA": 1.386, "PBE0": 1.429, "ωB97M-V": 1.431, "Hartree–Fock": 1.523, "MP2": 1.417, "CCSD(T)": 1.431, "ZBL": 2.018, "Kr–C": 1.922, "Molière": 1.977}, "formulas'_errors_in_%_of_r²SCAN's_distance": {"ZBL": 41.8, "Kr–C": 35.1, "Molière": 39.0}, "of_the_methods_but_Hartree–Fock": {"spread_in_%_of_r²SCAN's_distance": 3.2, "against_ZBL": "all stop the atoms closer together"}}, {"energy_eV": 10, "distance_Å": {"r²SCAN": 1.304, "LDA": 1.28, "PBE0": 1.307, "ωB97M-V": 1.309, "Hartree–Fock": 1.357, "MP2": 1.3, "CCSD(T)": 1.309, "ZBL": 1.592, "Kr–C": 1.56, "Molière": 1.632}, "formulas'_errors_in_%_of_r²SCAN's_distance": {"ZBL": 22.1, "Kr–C": 19.6, "Molière": 25.2}, "of_the_methods_but_Hartree–Fock": {"spread_in_%_of_r²SCAN's_distance": 2.2, "against_ZBL": "all stop the atoms closer together"}}, {"energy_eV": 30, "distance_Å": {"r²SCAN": 1.134, "LDA": 1.12, "PBE0": 1.134, "ωB97M-V": 1.136, "Hartree–Fock": 1.159, "MP2": 1.131, "CCSD(T)": 1.137, "ZBL": 1.255, "Kr–C": 1.246, "Molière": 1.329}, "formulas'_errors_in_%_of_r²SCAN's_distance": {"ZBL": 10.7, "Kr–C": 9.9, "Molière": 17.2}, "of_the_methods_but_Hartree–Fock": {"spread_in_%_of_r²SCAN's_distance": 1.5, "against_ZBL": "all stop the atoms closer together"}}, {"energy_eV": 100, "distance_Å": {"r²SCAN": 0.891, "LDA": 0.885, "PBE0": 0.891, "ωB97M-V": 0.892, "Hartree–Fock": 0.899, "MP2": 0.892, "CCSD(T)": 0.893, "ZBL": 0.933, "Kr–C": 0.932, "Molière": 1.012}, "formulas'_errors_in_%_of_r²SCAN's_distance": {"ZBL": 4.7, "Kr–C": 4.6, "Molière": 13.5}, "of_the_methods_but_Hartree–Fock": {"spread_in_%_of_r²SCAN's_distance": 0.9, "against_ZBL": "all stop the atoms closer together"}}, {"energy_eV": 300, "distance_Å": {"r²SCAN": 0.671, "LDA": 0.668, "PBE0": 0.671, "ωB97M-V": 0.671, "Hartree–Fock": 0.674, "MP2": 0.671, "CCSD(T)": 0.672, "ZBL": 0.683, "Kr–C": 0.684, "Molière": 0.743}, "formulas'_errors_in_%_of_r²SCAN's_distance": {"ZBL": 1.8, "Kr–C": 1.9, "Molière": 10.8}, "of_the_methods_but_Hartree–Fock": {"spread_in_%_of_r²SCAN's_distance": 0.5, "against_ZBL": "all stop the atoms closer together"}}, {"energy_eV": 1000, "distance_Å": {"r²SCAN": 0.4635, "LDA": 0.4625, "PBE0": 0.4634, "ωB97M-V": 0.4637, "Hartree–Fock": 0.4641, "MP2": 0.4637, "CCSD(T)": 0.4638, "ZBL": 0.4584, "Kr–C": 0.4601, "Molière": 0.4852}, "formulas'_errors_in_%_of_r²SCAN's_distance": {"ZBL": -1.1, "Kr–C": -0.7, "Molière": 4.7}, "of_the_methods_but_Hartree–Fock": {"spread_in_%_of_r²SCAN's_distance": 0.3, "against_ZBL": "all stop the atoms farther apart"}}, {"energy_eV": 3000, "distance_Å": {"r²SCAN": 0.2993, "LDA": 0.2989, "PBE0": 0.2993, "ωB97M-V": 0.2994, "Hartree–Fock": 0.2996, "MP2": 0.2994, "CCSD(T)": 0.2995, "ZBL": 0.2996, "Kr–C": 0.2993, "Molière": 0.3015}, "formulas'_errors_in_%_of_r²SCAN's_distance": {"ZBL": 0.1, "Kr–C": 0.0, "Molière": 0.7}, "of_the_methods_but_Hartree–Fock": {"spread_in_%_of_r²SCAN's_distance": 0.2, "against_ZBL": "all stop the atoms closer together"}}]}, "momentum_transfer_cross_section": {"about": "The classical scattering integral of 1 − cos θ over the impact area, at that energy in the centre-of-mass frame, by our own quadrature. A calculated curve counts only where it's positive, so the pair's attraction is left out. The nuclear stopping is the energy that the moving atom loses to one at rest, integrated over the impact area, and so is that area times half its loss in a head-on collision. It's for the elements' mean masses, and leaves out electronic stopping.", "values": [{"energy_eV": 100, "area_Å²": {"r²SCAN": 2.98, "LDA": 2.93, "PBE0": 2.98, "ωB97M-V": 2.99, "Hartree–Fock": 3.04, "MP2": 2.98, "CCSD(T)": 2.99, "ZBL": 3.3, "Kr–C": 3.29, "Molière": 3.83}, "formulas'_errors_in_%_of_r²SCAN's_area": {"ZBL": 10.7, "Kr–C": 10.4, "Molière": 28.6}, "nuclear_stopping": {"O on In": {"energy_in_the_laboratory_eV": 114, "eV_Å²": {"r²SCAN": 72.9, "ZBL": 80.7}}, "In on O": {"energy_in_the_laboratory_eV": 818, "eV_Å²": {"r²SCAN": 523.0, "ZBL": 579.0}}}}, {"energy_eV": 300, "area_Å²": {"r²SCAN": 1.75, "LDA": 1.73, "PBE0": 1.75, "ωB97M-V": 1.75, "Hartree–Fock": 1.76, "MP2": 1.75, "CCSD(T)": 1.75, "ZBL": 1.83, "Kr–C": 1.84, "Molière": 2.18}, "formulas'_errors_in_%_of_r²SCAN's_area": {"ZBL": 4.7, "Kr–C": 4.9, "Molière": 24.5}, "nuclear_stopping": {"O on In": {"energy_in_the_laboratory_eV": 342, "eV_Å²": {"r²SCAN": 128.0, "ZBL": 134.0}}, "In on O": {"energy_in_the_laboratory_eV": 2453, "eV_Å²": {"r²SCAN": 921.0, "ZBL": 964.0}}}}, {"energy_eV": 1000, "area_Å²": {"r²SCAN": 0.874, "LDA": 0.87, "PBE0": 0.873, "ωB97M-V": 0.874, "Hartree–Fock": 0.875, "MP2": 0.874, "CCSD(T)": 0.874, "ZBL": 0.867, "Kr–C": 0.873, "Molière": 1.01}, "formulas'_errors_in_%_of_r²SCAN's_area": {"ZBL": -0.8, "Kr–C": -0.1, "Molière": 15.1}, "nuclear_stopping": {"O on In": {"energy_in_the_laboratory_eV": 1139, "eV_Å²": {"r²SCAN": 214.0, "ZBL": 212.0}}, "In on O": {"energy_in_the_laboratory_eV": 8177, "eV_Å²": {"r²SCAN": 1530.0, "ZBL": 1520.0}}}}, {"energy_eV": 3000, "area_Å²": {"r²SCAN": 0.398, "LDA": 0.397, "PBE0": 0.398, "ωB97M-V": 0.398, "Hartree–Fock": 0.399, "MP2": 0.399, "CCSD(T)": 0.399, "ZBL": 0.393, "Kr–C": 0.395, "Molière": 0.421}, "formulas'_errors_in_%_of_r²SCAN's_area": {"ZBL": -1.3, "Kr–C": -0.9, "Molière": 5.6}, "nuclear_stopping": {"O on In": {"energy_in_the_laboratory_eV": 3418, "eV_Å²": {"r²SCAN": 292.0, "ZBL": 288.0}}, "In on O": {"energy_in_the_laboratory_eV": 24530, "eV_Å²": {"r²SCAN": 2100.0, "ZBL": 2070.0}}}}]}, "electronic_states": {"about": "In r²SCAN. The screening is the energy as a share of the bare nuclei's repulsion. The spin is the excess of electrons with one spin over those with the other, or 2S. Where S² is well over S(S + 1), the determinant mixes several spin states, and its spin needn't be the true ground state's. Other methods' spins are given where their lowest configuration's differs. A dipole is positive if the second atom's end is. The next configuration's energy is over the lowest's, and is given only where one that was run lies within 1 eV. It has to differ in its numbers of σ, π, δ or φ electrons, or of doubly filled orbitals.", "values": [{"distance_Å": 0.2, "screening": 0.261, "electrons": "24 σ, 25 π, 8 δ", "spin": 1, "S²": 0.77, "highest_filled_level_eV": -5.09, "dipole_D": -0.86, "starts_tried": 9}, {"distance_Å": 0.25, "screening": 0.202, "electrons": "24 σ, 25 π, 8 δ", "spin": 1, "S²": 0.76, "highest_filled_level_eV": -4.6, "dipole_D": -1.71, "spin_in_other_methods": {"Hartree–Fock": 3}, "next_configuration_eV": 0.56, "starts_tried": 9}, {"distance_Å": 0.3, "screening": 0.159, "electrons": "24 σ, 25 π, 8 δ", "spin": 1, "S²": 0.76, "highest_filled_level_eV": -4.46, "dipole_D": -1.95, "spin_in_other_methods": {"Hartree–Fock": 3}, "next_configuration_eV": 0.54, "starts_tried": 9}, {"distance_Å": 0.35, "screening": 0.128, "electrons": "24 σ, 25 π, 8 δ", "spin": 1, "S²": 0.76, "highest_filled_level_eV": -4.2, "dipole_D": -2.26, "next_configuration_eV": 0.9, "starts_tried": 9}, {"distance_Å": 0.4, "screening": 0.105, "electrons": "24 σ, 25 π, 8 δ", "spin": 1, "S²": 0.76, "highest_filled_level_eV": -3.4, "dipole_D": -2.74, "starts_tried": 7}, {"distance_Å": 0.45, "screening": 0.0866, "electrons": "24 σ, 25 π, 8 δ", "spin": 1, "S²": 0.76, "highest_filled_level_eV": -2.64, "dipole_D": -2.08, "next_configuration_eV": 0.42, "starts_tried": 7}, {"distance_Å": 0.5, "screening": 0.0709, "electrons": "24 σ, 25 π, 8 δ", "spin": 1, "S²": 0.75, "highest_filled_level_eV": -2.09, "dipole_D": -1.6, "next_configuration_eV": 0.11, "starts_tried": 6}, {"distance_Å": 0.6, "screening": 0.0472, "electrons": "25 σ, 24 π, 8 δ", "spin": 1, "S²": 0.76, "highest_filled_level_eV": -3.25, "dipole_D": 2.01, "next_configuration_eV": 0.17, "starts_tried": 6}, {"distance_Å": 0.7, "screening": 0.0319, "electrons": "24 σ, 25 π, 8 δ", "spin": 1, "S²": 0.75, "highest_filled_level_eV": -1.83, "dipole_D": -1.52, "next_configuration_eV": 0.24, "starts_tried": 6}, {"distance_Å": 0.8, "screening": 0.022, "electrons": "24 σ, 25 π, 8 δ", "spin": 1, "S²": 0.75, "highest_filled_level_eV": -2.02, "dipole_D": -1.73, "next_configuration_eV": 0.71, "starts_tried": 6}, {"distance_Å": 0.9, "screening": 0.0153, "electrons": "24 σ, 25 π, 8 δ", "spin": 1, "S²": 0.75, "highest_filled_level_eV": -2.12, "dipole_D": -1.56, "next_configuration_eV": 0.86, "starts_tried": 6}, {"distance_Å": 1.0, "screening": 0.0106, "electrons": "25 σ, 24 π, 8 δ", "spin": 1, "S²": 0.75, "highest_filled_level_eV": -1.92, "dipole_D": -3.66, "next_configuration_eV": 0.02, "starts_tried": 6}, {"distance_Å": 1.1, "screening": 0.00702, "electrons": "25 σ, 24 π, 8 δ", "spin": 1, "S²": 0.75, "highest_filled_level_eV": -2.93, "dipole_D": -1.49, "starts_tried": 6}, {"distance_Å": 1.2, "screening": 0.00433, "electrons": "25 σ, 24 π, 8 δ", "spin": 1, "S²": 0.75, "highest_filled_level_eV": -4.03, "dipole_D": 0.02, "starts_tried": 6}, {"distance_Å": 1.3, "screening": 0.00238, "electrons": "25 σ, 24 π, 8 δ", "spin": 1, "S²": 0.76, "highest_filled_level_eV": -4.92, "dipole_D": 1.12, "starts_tried": 6}, {"distance_Å": 1.4, "screening": 0.001, "electrons": "25 σ, 24 π, 8 δ", "spin": 1, "S²": 0.76, "highest_filled_level_eV": -5.55, "dipole_D": 1.97, "starts_tried": 5}, {"distance_Å": 1.5, "screening": 6.31e-05, "electrons": "25 σ, 24 π, 8 δ", "spin": 1, "S²": 0.76, "highest_filled_level_eV": -6.0, "dipole_D": 2.63, "starts_tried": 6}, {"distance_Å": 1.6, "screening": -0.000553, "electrons": "25 σ, 24 π, 8 δ", "spin": 1, "S²": 0.76, "highest_filled_level_eV": -6.32, "dipole_D": 3.14, "starts_tried": 6}, {"distance_Å": 1.8, "screening": -0.00116, "electrons": "25 σ, 24 π, 8 δ", "spin": 1, "S²": 0.76, "highest_filled_level_eV": -6.47, "dipole_D": 3.83, "next_configuration_eV": 0.81, "starts_tried": 6}]}, "convergence_with_the_basis": [{"distance_Å": 0.3, "r²SCAN_eV": {"double_zeta": 3000.6, "triple_zeta": 2983.9, "quadruple_zeta": 2982.3}, "triple_over_quadruple_in_%": 0.1}, {"distance_Å": 0.7, "r²SCAN_eV": {"double_zeta": 262.9, "triple_zeta": 257.3, "quadruple_zeta": 256.6}, "triple_over_quadruple_in_%": 0.3}, {"distance_Å": 1.1, "r²SCAN_eV": {"double_zeta": 36.65, "triple_zeta": 36.04, "quadruple_zeta": 35.96}, "triple_over_quadruple_in_%": 0.2}, {"distance_Å": 1.4, "r²SCAN_eV": {"double_zeta": 4.165, "triple_zeta": 4.042, "quadruple_zeta": 4.03}, "triple_over_quadruple_in_%": 0.3}], "against_VASP": {"about": "How close VASP's PAW files can come. These are other runs than those above: r²SCAN without spin and with Fermi smearing of 0.3 eV, for the pair and its atoms, so that both codes treat spin and occupations alike. The values are free energies. VASP had its PBE-made files, a cubic box of 11 Å and the stated cutoff. Its error is against PySCF with all electrons, and includes those of its frozen cores, its overlapping spheres, its cutoff and its box, and that of PySCF's basis. The box's reached 3.5% in tests with Cs, at 3 eV. VASP's error is given as a percentage only where the all-electron repulsion is over 3 eV. A null is a run that didn't converge or finish, as VASP's may not where its spheres overlap far.", "values": [{"distance_Å": 0.8, "all_electrons_eV": 153.4, "VASP_eV": {"O and In at 400 eV": 81.59, "O and In_d at 400 eV": 138.4, "O_h_GW and In_sv_GW at 900 eV": 173.1}, "error_in_%": {"O and In at 400 eV": -46.8, "O and In_d at 400 eV": -9.8, "O_h_GW and In_sv_GW at 900 eV": 12.8}}, {"distance_Å": 0.9, "all_electrons_eV": 94.26, "VASP_eV": {"O and In at 400 eV": 55.02, "O and In_d at 400 eV": 87.19, "O_h_GW and In_sv_GW at 900 eV": 102.5}, "error_in_%": {"O and In at 400 eV": -41.6, "O and In_d at 400 eV": -7.5, "O_h_GW and In_sv_GW at 900 eV": 8.7}}, {"distance_Å": 1.0, "all_electrons_eV": 58.19, "VASP_eV": {"O and In at 400 eV": 35.93, "O and In_d at 400 eV": 52.52, "O_h_GW and In_sv_GW at 900 eV": 61.08}, "error_in_%": {"O and In at 400 eV": -38.3, "O and In_d at 400 eV": -9.7, "O_h_GW and In_sv_GW at 900 eV": 5.0}}, {"distance_Å": 1.1, "all_electrons_eV": 34.64, "VASP_eV": {"O and In at 400 eV": 22.39, "O and In_d at 400 eV": 29.91, "O_h_GW and In_sv_GW at 900 eV": 35.39}, "error_in_%": {"O and In at 400 eV": -35.4, "O and In_d at 400 eV": -13.7, "O_h_GW and In_sv_GW at 900 eV": 2.1}}, {"distance_Å": 1.2, "all_electrons_eV": 19.04, "VASP_eV": {"O and In at 400 eV": 12.89, "O and In_d at 400 eV": 15.87, "O_h_GW and In_sv_GW at 900 eV": 19.18}, "error_in_%": {"O and In at 400 eV": -32.3, "O and In_d at 400 eV": -16.6, "O_h_GW and In_sv_GW at 900 eV": 0.7}}, {"distance_Å": 1.3, "all_electrons_eV": 8.998, "VASP_eV": {"O and In at 400 eV": 6.319, "O and In_d at 400 eV": 7.315, "O_h_GW and In_sv_GW at 900 eV": 9.03}, "error_in_%": {"O and In at 400 eV": -29.8, "O and In_d at 400 eV": -18.7, "O_h_GW and In_sv_GW at 900 eV": 0.4}}, {"distance_Å": 1.4, "all_electrons_eV": 2.703, "VASP_eV": {"O and In at 400 eV": 1.85, "O and In_d at 400 eV": 2.013, "O_h_GW and In_sv_GW at 900 eV": 2.721}}, {"distance_Å": 1.5, "all_electrons_eV": -1.106, "VASP_eV": {"O and In at 400 eV": -1.099, "O and In_d at 400 eV": -1.297, "O_h_GW and In_sv_GW at 900 eV": -1.093}}, {"distance_Å": 1.6, "all_electrons_eV": -3.299, "VASP_eV": {"O and In at 400 eV": -2.969, "O and In_d at 400 eV": -3.3, "O_h_GW and In_sv_GW at 900 eV": -3.288}}, {"distance_Å": 1.8, "all_electrons_eV": -5.016, "VASP_eV": {"O and In at 400 eV": -4.711, "O and In_d at 400 eV": -4.968, "O_h_GW and In_sv_GW at 900 eV": -5.012}}, {"distance_Å": 2.0, "all_electrons_eV": -5.179, "VASP_eV": {"O and In at 400 eV": -5.06, "O and In_d at 400 eV": -5.156, "O_h_GW and In_sv_GW at 900 eV": -5.178}}]}, "run_times": ["a free atom's levels in PySCF, in r²SCAN and then Hartree–Fock, to choose its frozen core, 2 runs (1 atoms): 2 to 3 s each on 16 vCPUs (AMD EPYC).", "all-electron runs of a free atom in PySCF: a search of its configurations in r²SCAN, and then LDA, PBE0, ωB97M-V, Hartree–Fock, MP2 and CCSD(T), 2 runs (1 atoms): 7 to 30 s each on 16 vCPUs (AMD EPYC, Intel Xeon).", "all-electron runs of the pair at each distance in PySCF: a search of its configurations in r²SCAN, and then LDA, PBE0, ωB97M-V, Hartree–Fock, MP2 and CCSD(T) (2 atoms): 1,623 s on 32 vCPUs (AMD EPYC).", "a search of the pair's configurations, in all-electron Hartree–Fock in PySCF (2 atoms): 175 s on 16 vCPUs (AMD EPYC).", "all-electron r²SCAN single points without spin in PySCF, of the pair and its atoms (2 atoms): 133 s on 16 vCPUs (AMD EPYC)."]}